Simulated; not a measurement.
{"what": "The passage of one Ir atom through monolayer h-BN with a single B vacancy, at 6% biaxial tension.", "series": ["Metals through monolayer h-BN with a single B vacancy, at 6% biaxial tension (the metal changes)", "Ir through monolayer h-BN with a single B vacancy, under biaxial tension (the strain changes)"], "method": "Plane-wave PAW DFT in our DFT code, with a smooth cutoff about 570 eV, Gaussian smearing of 0.01 eV, a dipole correction and a search for lower electronic states at each minimum and top. Structures, and every value that names no other method, are from r²SCAN+rVV10 on Γ alone, at its own lattice constant. The values of HSE06+rVV10, rev-vdW-DF2, RPBE are single points at those structures, and not their own minima or saddles. HSE06's rVV10 has our DFT code's own fitted damping. RPBE has no dispersion. The periodic cell is neutral, with one guest, and the sheet free-standing, with no substrate, metal film or field. Energies are static, with no zero-point or thermal terms, and with collinear spin and no spin–orbit coupling.", "search": "The learned potential PET-MAD-S 1.6 proposed the structures: it dropped the atom on up to ten spots of each face (or of one, where they're alike) and put it at 16 random places in the sheet, all within 2.3 Å of the defect's middle, and relaxed 6 ways through, of which 1 had its minima relaxed in DFT. The minima and tops given here were then relaxed in r²SCAN+rVV10, with every atom free and the cell fixed, the tops by a climbing elastic band. The atom was also dropped into the widest channel in r²SCAN+rVV10 itself. The path is the lowest over all those hops, which may be joined through copies by symmetry. Hops that looked far lower than the highest weren't climbed. No path was tried on which the atom stays behind in place of one of the sheet's, so a lower route may exist.", "lab_check": "The barriers are unchecked, as we found no measured one for a metal's passage through a known opening. Against related measurements, mostly on supported sheets or bulk crystals, r²SCAN+rVV10 missed two of our marks. Taking a top under the free atom's energy plus 0.3 eV as passable, it gave 4 of 5 reported outcomes (3 of them inferred with DFT's help), but not the only one that was blocked, Au at bilayer silica. For K on graphene it gave a binding 46% (0.46 eV) stronger, and a height just over 7% lower, than those on graphite, against marks of 25% and 7%. It met our marks on 6 bond lengths in graphene's holes (1.2% off on average; 4 are EXAFS fits of N-doped carbon powders) and on adatoms' sites and magnetism (5 of 6 right, but not Co's site).", "known_errors": "The search can miss a lower path or minimum. A second one, with other random starts and twice the effort, moved 5 of 58 random cases' barriers by over 0.1 eV: one down by 0.4 eV (53%), and four up by 8 to 14%. Another learned potential led DFT to a barrier over 0.1 eV lower in 2 of 27 (by 4 to 5%), and to such a deeper minimum in 1 of 28 (by 7% of its binding). Cells about twice as large moved 10 barriers by 0.05 eV on average (1.5% of their mean, but 45% of the smallest), and their binding energies by up to 7%, though the cases that depend most on the k-mesh weren't among them. In 4 cases VASP, on the same structures, differed by up to 0.02 eV in the barrier (at most 8%) and up to 0.13 eV in the binding energy (29% of that one).", "definitions": "A minimum counts if the guest has pulled none of the sheet's atoms from its place and lies within 3.1 Å of the defect's axis, or else only where no other was found. A landing is the lowest such one that an atom dropped from that side relaxed into, which can lie within the sheet, or at which the proposed paths stopped at over 0.5 Å from the middle on that side, if the way from there has the same top. A barrier is the path's top over that landing, so it leaves out the energy to get away again afterwards. The binding energy is the free atom's and the empty sheet's, less that of the deepest minimum that counts, which needn't lie on the path. A height is over the sheet's middle plane, as that lies about the atom. The solid metal is fcc Ir.", "empty_sheet": {"cell": "N36B35", "unstrained_lattice_constant_A": 2.499, "faces_are_alike": true, "widest_straight_channel_radius_to_the_nuclei_A": 1.88, "buckling_A": 0.0, "cell_moment_muB": {"r²SCAN+rVV10": 1.0, "HSE06+rVV10": 1.0, "rev-vdW-DF2": 1.0, "RPBE": 1.0}, "highest_filled_and_lowest_empty_level_from_the_upper_vacuum_eV": {"r²SCAN+rVV10": [-6.23, -4.73], "HSE06+rVV10": [-6.78, -4.36]}, "about": "This is the lowest form that was found from starts near the plain cut. One whose atoms have hopped to other sites could be lower.", "largest_move_as_the_opening_relaxed_A": 0.36}, "free_atom_moment_muB": {"r²SCAN+rVV10": 3.0, "HSE06+rVV10": 3.0, "rev-vdW-DF2": 3.0, "RPBE": 3.0}, "outcome": "In r²SCAN+rVV10 the opening holds the atom 8.0 eV more tightly than the perfect sheet does, so getting away costs more than passing.", "energies": {"barrier_from_above_eV": {"r²SCAN+rVV10": 0.77, "HSE06+rVV10": 0.82, "rev-vdW-DF2": 0.73, "RPBE": 0.87}, "binding_energy_eV": {"r²SCAN+rVV10": 9.49, "HSE06+rVV10": 9.6, "rev-vdW-DF2": 9.97, "RPBE": 8.72}, "top_over_the_free_atom_eV": {"r²SCAN+rVV10": -8.71, "HSE06+rVV10": -8.79, "rev-vdW-DF2": -9.25, "RPBE": -7.85}, "deepest_minimum_over_the_solid_metal_eV": {"r²SCAN+rVV10": -1.9}, "top_over_the_solid_metal_eV": {"r²SCAN+rVV10": -1.13}, "deepest_minimum_over_an_adatom_on_the_perfect_sheet_eV": {"r²SCAN+rVV10": -7.97, "HSE06+rVV10": -8.14, "rev-vdW-DF2": -8.23, "RPBE": -7.76}, "top_over_an_adatom_on_the_perfect_sheet_eV": {"r²SCAN+rVV10": -7.2, "HSE06+rVV10": -7.32, "rev-vdW-DF2": -7.51, "RPBE": -6.89}}, "agreement": {"barrier_from_above": "The 4 functionals span 0.14 eV (18% of r²SCAN+rVV10's value), and agree on the sign.", "binding_energy": "The 4 functionals span 1.25 eV (13% of r²SCAN+rVV10's value), and agree on the sign.", "top_over_the_free_atom": "The 4 functionals span 1.40 eV (16% of r²SCAN+rVV10's value), and agree on the sign."}, "rates": {"about": "log₁₀ of the passages a second of an atom at the upper landing, by Arrhenius's law with an assumed, and not calculated, attempt frequency of 10¹³ per second. It leaves out getting away on the far side, and the atom's leaving by easier ways.", "at_100_C": {"r²SCAN+rVV10": 2.6, "HSE06+rVV10": 1.9, "rev-vdW-DF2": 3.1, "RPBE": 1.2, "spread_in_decades": 1.9}, "at_400_C": {"r²SCAN+rVV10": 7.2, "HSE06+rVV10": 6.9, "rev-vdW-DF2": 7.5, "RPBE": 6.5, "spread_in_decades": 1.0}}, "landing_from_above": {"height_A": 0.73, "nearest_neighbours_A": {"N": [1.92, 1.92, 1.92]}, "guest_hirshfeld_moment_muB": 0.0, "guest_bader_charge_e": 0.92, "largest_move_of_a_sheet_atom_A": 0.15, "cell_moment_muB": {"r²SCAN+rVV10": 0.0, "HSE06+rVV10": 0.0, "rev-vdW-DF2": 0.0, "RPBE": 0.0}, "highest_filled_and_lowest_empty_level_from_the_upper_vacuum_eV": {"r²SCAN+rVV10": [-5.26, -3.12], "HSE06+rVV10": [-5.97, -2.73]}}, "top_of_the_path": {"height_A": 0.0, "nearest_neighbours_A": {"N": [1.87, 1.87, 1.87]}, "guest_hirshfeld_moment_muB": 0.0, "guest_bader_charge_e": 0.93, "largest_move_of_a_sheet_atom_A": 0.06, "cell_moment_muB": {"r²SCAN+rVV10": 0.0, "HSE06+rVV10": 0.0, "rev-vdW-DF2": 0.0, "RPBE": 0.0}, "highest_filled_and_lowest_empty_level_from_the_upper_vacuum_eV": {"r²SCAN+rVV10": [-4.81, -3.43], "HSE06+rVV10": [-5.51, -3.0]}, "energy_of_bending_the_sheet_alone_eV": 0.35}, "path": {"about": "From above to below, in r²SCAN+rVV10. Energies count from the landing from above, and the images' include the smearing's entropy.", "steps": [{"minimum_eV": 0.0, "height_A": 0.73, "nearest_neighbours_A": {"N": [1.92, 1.92, 1.92]}}, {"hop": "climbed", "top_eV": 0.77, "images_height_A": [0.73, 0.51, 0.0, -0.52, -0.73], "images_eV": [0.0, 0.14, 0.77, 0.13, 0.0], "images_cell_moment_muB": [0, 0, 0, 0, 0]}, {"minimum_eV": 0.0, "height_A": -0.73, "nearest_neighbours_A": {"N": [1.92, 1.92, 1.92]}}], "crosses_this_far_from_the_axis_A": 0.0}, "structures": {"about": "Cartesian positions in Å, from r²SCAN+rVV10, of the guest and of 24 of the sheet's atoms about its way.", "cell": [[15.896, 0.0, 0.0], [-7.948, 13.767, 0.0], [0.0, 0.0, 14.0]], "empty": ["N 1.64 -0.95 0.00", "B -1.37 2.37 0.00", "N -0.01 1.89 0.00", "N -1.35 3.90 0.00", "B 1.37 -2.38 0.00", "N 2.70 -3.12 0.00", "B 2.74 0.00 0.00", "N 4.05 -0.78 0.00", "B 1.37 2.37 0.00", "N 2.67 1.54 0.00", "B 0.00 4.64 0.00", "N 1.35 3.89 0.00", "B 4.01 -2.32 0.00", "B 3.99 2.30 0.00", "N -4.04 -0.78 0.00", "B -4.01 -2.32 0.00", "N -2.70 -3.11 0.00", "B -2.73 0.00 0.00", "N -1.63 -0.94 0.00", "B -3.99 2.31 0.00", "N -2.67 1.54 0.00", "B 0.00 -4.61 0.00", "B -1.36 -2.37 0.00", "N 0.00 -3.09 0.00"], "landing_from_above": ["Ir 0.00 0.00 0.79", "N 1.56 -0.90 0.12", "B -1.35 2.40 0.03", "N 0.00 1.80 0.12", "N -1.35 3.90 -0.01", "B 1.40 -2.37 0.03", "N 2.70 -3.12 -0.01", "B 2.75 -0.03 0.03", "N 4.05 -0.78 -0.01", "B 1.35 2.40 0.03", "N 2.67 1.54 0.03", "B 0.00 4.64 -0.01", "N 1.35 3.90 -0.01", "B 4.02 -2.32 -0.01", "B 3.99 2.30 0.01", "N -4.05 -0.78 -0.01", "B -4.02 -2.32 -0.01", "N -2.70 -3.12 -0.01", "B -2.75 -0.03 0.03", "N -1.56 -0.90 0.11", "B -3.99 2.30 0.01", "N -2.67 1.54 0.03", "B 0.00 -4.60 0.01", "B -1.40 -2.37 0.03", "N 0.00 -3.08 0.03"], "top_of_the_path": ["Ir 0.00 0.00 0.00", "N 1.62 -0.93 0.00", "B -1.37 2.43 0.00", "N 0.00 1.87 0.00", "N -1.35 3.92 0.00", "B 1.42 -2.40 0.00", "N 2.72 -3.13 0.00", "B 2.78 -0.03 0.00", "N 4.07 -0.79 0.00", "B 1.37 2.43 0.00", "N 2.67 1.54 0.00", "B 0.00 4.65 0.00", "N 1.35 3.92 0.00", "B 4.03 -2.33 0.00", "B 3.99 2.30 0.00", "N -4.07 -0.79 0.00", "B -4.03 -2.33 0.00", "N -2.72 -3.13 0.00", "B -2.78 -0.03 0.00", "N -1.62 -0.93 0.00", "B -3.99 2.30 0.00", "N -2.67 1.54 0.00", "B 0.00 -4.61 0.00", "B -1.42 -2.40 0.00", "N 0.00 -3.08 0.00"]}, "run_times": ["relaxation with r²SCAN+rVV10 in our DFT code (2 atoms): 4 s on 8 vCPUs (AMD EPYC).", "starting structures, relaxed by the learned potential PET-MAD-S 1.6 (71 atoms): 71 s on 4 vCPUs (AMD EPYC).", "r²SCAN+rVV10 relaxations in our DFT code, with searches for lower electronic states, 17 runs (71 to 72 atoms): 110 to 244 s each on 16 vCPUs (AMD EPYC).", "a search for resting places and paths, by the learned potential PET-MAD-S 1.6 (72 atoms): 295 s on 8 vCPUs (AMD EPYC).", "r²SCAN+rVV10 climbing elastic band in our DFT code, with a search for lower electronic states at its top (72 atoms): 390 s on 16 vCPUs (AMD EPYC).", "single points in our DFT code, with searches for lower electronic states, by r²SCAN+rVV10, rev-vdW-DF2, RPBE, 4 runs (1 to 72 atoms): 139 to 203 s each on 16 vCPUs (AMD EPYC).", "HSE06+rVV10 single point in our DFT code, started from r²SCAN+rVV10's, with searches for lower electronic states, 4 runs (1 to 72 atoms): 19 to 32 s each on one H200.", "single points in our DFT code, with searches for lower electronic states, by r²SCAN+rVV10 (71 atoms): 74 s on 16 vCPUs (AMD EPYC).", "r²SCAN+rVV10 relaxation of the solid metal in our DFT code (1 atoms): 9 s on 8 vCPUs (AMD EPYC)."]}